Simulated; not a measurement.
{"formula": "ZrTi4Zn", "space_group": "P4/mmm", "property": "plasma frequency and Fermi velocity", "method": {"name": "r²SCAN", "program": "The DFT code and BoltzTraP2 26.3.1", "known_error": "In our tests on 28 metals, its plasma frequencies missed the measured ones by 13% in the median and were mostly too high, most of all in the magnets Fe and FeSn, at 1.7 and 2.6 times the measured."}, "notes": ["BoltzTraP2 interpolated the bands from 198 irreducible k-points. The sums over the Fermi surface are at 300 K, without spin–orbit coupling. The plasma frequency is Drude's, unscreened. All electrons are taken to have one mean free path λ, which isn't calculated. Correlations that make electrons heavier are left out."], "values": {"plasma_frequency_eV": 3.61, "rms_fermi_velocity_1e5_m_per_s": 2.86, "resistivity_times_mean_free_path_1e-16_ohm_m2": 11.6, "lowest_plasma_frequency_eV": 3.25, "highest_plasma_frequency_eV": 3.78, "resistivity_times_mean_free_path_along_best_axis_1e-16_ohm_m2": 9.97, "resistivity_times_mean_free_path_along_worst_axis_1e-16_ohm_m2": 17.0}, "structure": {"cell": {"a": 2.987, "c": 11.901}, "sites": [["Zr", "1a", 0, 0, 0], ["Ti", "2g", 0, 0, 0.3515], ["Ti", "2h", 0.5, 0.5, 0.193], ["Zn", "1d", 0.5, 0.5, 0.5]], "relaxed_in": "r²SCAN", "starting_structure": "a calculated one from the Alexandria database"}, "ground_state": {"method": "r²SCAN", "program": "dft", "energy_above_hull_meV_per_atom": 68, "magnetic_order": "none"}, "notes_on_the_results": {"notes": ["The plasma frequency is 3.78 eV in the ab plane and 3.25 along c, with a root mean square of 3.61. On their own k-mesh, these sums have 1.08 states per eV and atom at the Fermi level.", "The resistivity times λ is 9.97 × 10⁻¹⁶ Ω m² in the ab plane and 17.0 along c, with a harmonic mean of 11.6."]}, "run_times": {"this_property": ["r²SCAN single point with band energies, 3 runs (6 atoms, 400 k-points): from 8 s (bands at 84 k-points) to 24 s (bands at 320 k-points) on 4 vCPUs (AMD EPYC), summing to 43 s.", "BoltzTraP2, band interpolation and Boltzmann transport, 2 runs (6 atoms, 7 bands): 4 s (84 irreducible k-points) and 5 s (198 irreducible k-points) on 4 vCPUs (AMD EPYC).", "Together these used 3.5 vCPU-minutes."]}}